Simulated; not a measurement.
{"formula": "Co3Ni", "space_group": "P4/mmm", "property": "orbital make-up of the electronic states", "method": {"name": "r²SCAN, with Löwdin's projections of the states", "program": "our DFT code", "known_error": "In our tests on 61 crystals, our DFT code and VASP agreed within 0.05 eV on a centre and 1 point on a share nine times in ten, but another choice of orbitals often changes a share by 10 to 60% of itself, and typically moves a centre by 0.1 eV, or by 0.3 for an early metal's d and 0.7 for a metal's p."}, "notes": ["Our DFT code projects the states on free atoms' orbitals, made orthogonal by Löwdin's method, and our own script averages over energy, so counts and shares are approximate.", "A shell's centre is the mean energy of the middle 80% of its filled states, over all its element's atoms, and its marks are the means around their 10% and 90% points. Its count includes its share of the bonds, so a formally empty shell has one too.", "Energies are from the Fermi level, and states are counted down to −12 eV. A shell may have gaps between its marks, so its centre is a mean and needn't be a level. Weight in a distant band can pull a mark far out, and the centre too.", "Densities of states are of both spins, and are converged to about 5%, except beside narrow peaks and in dips. Those at the Fermi level are averaged over about 0.1 eV, so beside a steep edge they take in its tail.", "The rest of the states lies in shells that aren't named, such as most elements' outer s, or in no orbital, as between the atoms. Most metals' empty p shells aren't projected on, so their neighbours' counts and shares take in part of that weight.", "The remaining notes are on the crystal's structure and ground state.", "r²SCAN puts the magnetic metals Cr, Fe and Co too low in energy beside many of their compounds, so one that has been made can seem unstable, most of all where that element is among its competing phases.", "r²SCAN can give a metal moments that are too large, or that the real one lacks, and can choose the wrong order."], "caution": "The crystal's structure or ground state is in some doubt; see the notes after the results.", "values": {"filled_shells": {"Co 3d": {"electrons_per_atom": 7.7, "centre_eV": -3.0, "lower_mark_eV": -5.1, "upper_mark_eV": -1.0}, "Ni 3d": {"electrons_per_atom": 8.8, "centre_eV": -2.43, "lower_mark_eV": -4.4, "upper_mark_eV": -0.9}}, "states_at_the_fermi_level_per_eV_per_atom": 0.73, "mean_states_per_eV_per_atom_in_ranges_from_the_fermi_level": {"−1.5 to 0 eV": 1.13, "−0.3 to 0 eV": 0.75, "0 to 0.3 eV": 0.87, "0 to 1.5 eV": 1.1}, "shares_at_the_fermi_level_percent": {"Co 3d": 66, "Ni 3d": 22, "the rest": 12}, "states_at_the_fermi_level_per_eV_per_atom_of_its_element": {"Co 3d": 0.64, "Ni 3d": 0.63}}, "structure": {"cell": {"a": 2.469, "c": 7.039}, "sites": [["Co", "1a", 0, 0, 0], ["Co", "2h", 0.5, 0.5, 0.2487], ["Ni", "1b", 0, 0, 0.5]], "relaxed_in": "r²SCAN", "starting_structure": "a calculated one from the Alexandria database"}, "ground_state": {"method": "r²SCAN", "program": "our DFT code", "energy_above_hull_meV_per_atom": 27, "magnetic_order": "ferromagnetic"}, "notes_on_the_results": {"notes": ["Within 1.5 eV of the Fermi level the density of states, per eV and atom and averaged over about 0.1 eV, is highest (2.56) at the lower end of that range. Within 1.5 eV of the Fermi level it is lowest (0.50) at the upper end of that range.", "The remaining notes are on the crystal's structure and ground state.", "The crystal lies 27 meV per atom above another structure of this formula, one from the Materials Project in space group P6_3/mmc."]}, "run_times": {"this_property": ["Our DFT code, r²SCAN single point with density of states (4 atoms, 980 k-points, 6,760-point k-mesh for the density of states, spin-polarised): 83 s on 4 vCPUs (Intel Xeon)."]}}